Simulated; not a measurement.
{"formula": "PrP3O9", "space_group": "C222_1", "property": "electric field gradients and quadrupole couplings", "method": {"name": "r²SCAN", "program": "our DFT code", "known_error": "In our tests on 74 crystals, 83 quadrupole couplings of various elements lay typically 10% from the measured ones, and within 25% four times in five, though small ones can be far off."}, "notes": ["The gradients are for atoms at rest. Vzz is the tensor's principal value of largest size. A coupling is the size of eQVzz/h, for the isotope's tabulated quadrupole moment Q (Stone, IAEA, INDC(NDS)-0833, 2021). A site's number counts its element's sites in the structure's order.", "Any hyperfine field from the 4f moments of Pr is left out.", "The remaining notes are on the crystal's structure and ground state.", "Pr is calculated as trivalent, with its 4f electrons held in the core, so their moment and levels are left out. Its PAW file is pslibrary's, regenerated with an added f projector that was set by agreement with VASP.", "Pr's filled 4f level can really lie above the anions' bands, and narrow the gap greatly.", "The gap in r²SCAN is usually too narrow, unless a real 4f level lies inside it."], "caution": "Some of these results are doubtful; see the notes after them.", "structure": {"cell": {"a": 8.601, "b": 11.269, "c": 7.361}, "sites": [["Pr", "4a", 0.1241, 0, 0], ["P", "4a", 0.7482, 0, 0], ["P", "8c", 0.009, 0.3259, 0.5475], ["O", "4b", 0, 0.6233, 0.25], ["O", "8c", 0.0213, 0.1968, 0.9583], ["O", "8c", 0.1387, 0.3914, 0.0421], ["O", "8c", 0.1527, 0.3731, 0.4631], ["O", "8c", 0.1539, 0.0196, 0.3333]], "relaxed_in": "r²SCAN", "starting_structure": "a measured one from the Crystallography Open Database"}, "values": {"sites": {"Pr": {"Vzz_1e21_V_per_m2": null}, "P1": {"Vzz_1e21_V_per_m2": -4.84, "asymmetry": 0.99}, "P2": {"Vzz_1e21_V_per_m2": -8.16, "asymmetry": 0.59}, "O1": {"Vzz_1e21_V_per_m2": 13.8, "asymmetry": 0.33, "Vzz_axis": "along c", "isotope": "17O", "quadrupole_coupling_size_MHz": 8.52, "highest_NQR_line_MHz": 2.5}, "O2": {"Vzz_1e21_V_per_m2": 8.87, "asymmetry": 0.25, "Vzz_axis": "towards a neighbouring P", "isotope": "17O", "quadrupole_coupling_size_MHz": 5.49, "highest_NQR_line_MHz": 1.63}, "O3": {"Vzz_1e21_V_per_m2": 14.2, "asymmetry": 0.3, "Vzz_axis": "at 20° to its shortest bond (to P)", "isotope": "17O", "quadrupole_coupling_size_MHz": 8.8, "highest_NQR_line_MHz": 2.59}, "O4": {"Vzz_1e21_V_per_m2": 8.63, "asymmetry": 0.19, "Vzz_axis": "towards a neighbouring P", "isotope": "17O", "quadrupole_coupling_size_MHz": 5.34, "highest_NQR_line_MHz": 1.59}, "O5": {"Vzz_1e21_V_per_m2": 8.75, "asymmetry": 0.29, "Vzz_axis": "towards a neighbouring P", "isotope": "17O", "quadrupole_coupling_size_MHz": 5.42, "highest_NQR_line_MHz": 1.6}}}, "ground_state": {"method": "r²SCAN", "program": "our DFT code", "energy_above_hull_meV_per_atom": 0, "magnetic_order_without_4f_moments": "none"}, "notes_on_the_results": {"notes": ["In 10²¹ V/m², Vzz comes out as +9.93 (asymmetry 0.91) at Pr. That isn't given as a value, since the 4f electrons are frozen as a round shell, which leaves out their own gradient.", "By Löwdin's projections, O1's p orbital along the axis of Vzz holds 1.49 electrons, and the two across it 1.82 each on average; O2's p orbital along the axis of Vzz holds 1.55 electrons, and the two across it 1.77 each on average; O3's p orbital along the axis of Vzz holds 1.47 electrons, and the two across it 1.81 each on average. These counts move charge from anions to cations, so they compare only between sites with like neighbours, and to about 0.03 electron. In our tests such counts followed large changes of a gradient, but not always those of about 10%.", "Where the asymmetry is near 1, Vzz's sign and axis say little.", "The remaining notes are on the crystal's structure and ground state.", "Learned potentials relaxed some other structures of this formula and put them higher, and DFT didn't calculate them, so one may still be lower."]}, "run_times": {"this_property": ["Our DFT code, r²SCAN single point with electric field gradients (26 atoms, 128 k-points): 17 s on 16 vCPUs (AMD EPYC).", "Our DFT code, r²SCAN single point (26 atoms, 128 k-points): 24 s on 16 vCPUs (AMD EPYC).", "Together these used 11 vCPU-minutes."]}}